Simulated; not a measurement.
{"formula": "Tl2Pb(SeO4)2", "space_group": "R-3m", "property": "surface energy and band edges", "of": {"face": "(0 0 0 1)", "termination": "Tl, with 3 O at 0.97 Å beneath it as cut"}, "method": {"name": "r²SCAN+rVV10 on a slab, with HSE06 for the band edges that are marked so", "program": "dft", "known_error": "In our tests on ten faces, ionisation energies were on average 0.4 eV off in HSE06 and 0.8 in r²SCAN, and up to 1.1 and 1.7 too low (MgO), and seven faces' affinities 0.3 and 0.4 eV off on average, and up to 0.9 and 1.2; the surface energy is untested."}, "notes": ["The cut breaks 21.1 Tl–O (3.01 Å) bonds per nm², for the two new faces together.", "The slab is bare and stoichiometric. A learned potential (PET-OMat) chose its cut and starting positions, from which r²SCAN+rVV10 relaxed it, with its middle held. A reconstruction may have been missed.", "The remaining notes are on the crystal's structure and ground state.", "The gap in r²SCAN+rVV10 is typically 20 to 30% too narrow, by our tests.", "With spin–orbit coupling a gap in r²SCAN+rVV10 is usually too narrow, so it needn't be nearer the real one than the gap without."], "values": {"surface_energy_J_per_m2": 0.24, "ionisation_energy_eV": 6.09, "electron_affinity_eV": 2.16, "ionisation_energy_hse06_eV": 6.53, "electron_affinity_hse06_eV": 1.67, "gap_at_face_eV": 3.93, "tensile_surface_stress_averaged_over_directions_N_per_m": 0.2, "outer_atoms_move_out_from_slab_middle_A": {"Tl": -0.11}}, "structure": {"cell": {"a": 5.724, "c": 21.971}, "sites": [["Tl", "6c", 0, 0, 0.2002], ["Pb", "3a", 0, 0, 0], ["Se", "6c", 0, 0, 0.3965], ["O", "6c", 0, 0, 0.3218], ["O", "18h", 0.157, 0.843, 0.5779]], "relaxed_in": "r²SCAN+rVV10", "starting_structure": "a calculated one from the Materials Cloud three-dimensional crystals database, as copied in the data set Massive Atomic Diversity", "slab": {"atoms": 39, "thickness_A": 22.0, "surface_cell": {"a": 5.72, "b": 5.72, "gamma": 120.0}}}, "ground_state": {"method": "r²SCAN+rVV10", "program": "dft", "energy_above_hull_meV_per_atom": 0, "magnetic_order": "none"}, "notes_on_the_results": {"notes": ["The values leave out spin–orbit coupling, which takes the crystal's gap from 3.93 to 3.70 eV, and can move both band edges."]}, "run_times": {"this_property": ["The learned potential PET-OMat, first guess at the structure, which DFT may not use (13 atoms): 10 s on 4 vCPUs (AMD EPYC).", "The learned potential PET-OMat, screening and relaxations of candidate slabs, 3 runs (at most 128 atoms): from 1.9 min (1 face) to 5.6 min (12 faces) on 16 vCPUs (AMD EPYC), summing to 11 min.", "r²SCAN+rVV10 relaxation in a fixed cell, 6 runs (cell with vacuum): from 13 s (26 atoms, 9 k-points, 5 steps) to 92 s (130 atoms, 4 k-points, 7 steps) on 16 vCPUs, summing to 4.5 min.", "r²SCAN+rVV10 single point, 5 runs: from 8 s (13 atoms, 4×4×4 k-mesh) to 22 s (26 atoms, 30 k-points) on 4 vCPUs (AMD EPYC), summing to 71 s.", "r²SCAN+rVV10 single point, 7 runs (cell with vacuum): from 11 s (39 atoms, 16 k-points) to 65 s (130 atoms, 6 k-points) on 16 vCPUs (AMD EPYC), summing to 3.5 min.", "r²SCAN+rVV10 single point with band energies, 3 runs (cell with vacuum): from 19 s (39 atoms, 16 k-points, bands at 12 k-points) to 2.9 min (130 atoms, 6 k-points, bands at 17 k-points) on 16 vCPUs (AMD EPYC), summing to 4.3 min.", "r²SCAN+rVV10 single point with band energies, 2 runs (13 atoms, bands at 1 k-point): 6 s (25 k-points) and 8 s (49 k-points) on 4 vCPUs (AMD EPYC).", "HSE06 single point with band energies (13 atoms, 25 k-points, bands at 7 k-points): 17 s on 16 vCPUs (Intel Xeon).", "HSE06 single point, 3 runs (cell with vacuum): from 20 s (26 atoms, 9 k-points) to 3.0 min (78 atoms, 4 k-points) on 16 vCPUs (AMD EPYC), summing to 4.5 min.", "Together these used 7.7 vCPU-hours.", "These runs were for 3 cuts of its faces together."]}}